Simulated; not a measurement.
{"material": "amorphous As₁₆S₈₄", "family": "infrared chalcogenide glasses", "design": {"base": "S", "second": "As", "second_percent": 16, "third": null, "third_percent": 0, "fourth": null, "fourth_percent": 0}, "nominal_atomic_percent": {"As": 16.0, "S": 84.0}, "method": "A learned potential (a NEP) cooled 6 melts of about 100 atoms (starting temperature 1200 K) at 0.7 K/ps, under 0.3 GPa, and another, PET-MAD, annealed them. r²SCAN+rVV10 then relaxed each glass's atoms and volume at 0 K. The melts were cooled under a load, which was chosen to bring six trial glasses near their measured densities. So fast a quench leaves more disorder than a real glass has, and the composition may really crystallise or unmix. VASP then calculated the cells in r²SCAN+rVV10 at one k-point, without spin. A cell counts as relaxed if no force is over 0.15 eV/Å. A learned potential proposes how the ions follow a strain or a field, and directions in which it slides are pinned. That can leave one cell's modulus a fifth too high. The moduli are Voigt's averages, an upper bound. Neighbours are counted within 0.4 Å of the sum of their covalent radii but not across four-membered rings, and their means are over the atoms. The mean bond length averages each kind of bond's median. The formation energy is from the elements' crystals and molecules, whose runs had their own cutoff and k-meshes, with no correction. The electrons' responses are plain r²SCAN's. The spectrum is of independent electrons on a finer mesh, with the empty bands raised by HSE06's shift. Tauc's line is fitted where α is 100,000 to 400,000 per cm. The index is at 1550 nm, from that spectrum alone. The index leaves out the defects' absorption, below the Tauc gap or under 0.25 eV in r²SCAN. A nearly gapless cell's index can be a fifth from the others'.", "check_against_measurements": {"summary": "Against measurements on chalcogenide films and glasses, this method's mean error, and its root-mean-square error in a change, were: density 3% low and 4% (32 cases, and 1 with no value); Young's modulus 14% low and 20% (32 cases); index 7% high and 11% (18 cases); dielectric constant κ 4% high and 24% (8 cases, and 2 with no value); Tauc gap 22% low and 29% (27 cases). Over amorphous materials of all sorts, they were 1% high and 2% for 50 bond lengths, and 1% high and 13% for 53 coordination numbers. Between like materials the Tauc gap did no better than predicting no change. There were too few cases to judge dielectric constant κ. No formation energy or thermal conductivity was compared.", "properties": {"density": {"bar": "met", "least_change_taken_as_resolved": "10%"}, "Young's modulus": {"bar": "missed, with an error in a change of 20%, against a bar of 13% and 44% for predicting no change", "least_change_taken_as_resolved": "22%"}, "refractive index": {"bar": "missed, with an error in a change of 11%, against a bar of 3.5% and 22% for predicting no change", "least_change_taken_as_resolved": "13%"}, "mean bond length": {"bar": "missed, with an error in a change of 2.7% among films, against a bar of 2% and 22% for predicting no change", "least_change_taken_as_resolved": "4%"}, "mean coordination number": {"bar": "missed, with an error in a change of 13% (15% among films), against a bar of 10% and 69% for predicting no change", "least_change_taken_as_resolved": "17%"}}, "failed": {"Tauc gap, between like materials": "an error in a change of 29%, against a bar of 9% and 24% for predicting no change"}}, "remarks": ["Tauc's line is fitted to the cells' mean r²SCAN spectrum of independent electrons, raised by that much, where α is 100,000 to 400,000 cm⁻¹."], "density_g_per_cm3": {"mean": 2.366, "standard_error": 0.016, "cells": 6}, "youngs_modulus_gpa": {"mean": 9.439, "standard_error": 0.607, "cells": 6}, "refractive_index": {"mean": 2.173, "standard_error": 0.017, "cells": 4}, "static_dielectric_constant": {"mean": 5.547, "standard_error": 0.124, "cells": 3}, "tauc_gap_ev": {"mean": 2.366, "standard_error": 0.068, "cells": 4}, "mean_coordination": {"mean": 2.16, "standard_error": 0.0, "cells": 6}, "mean_bond_length_angstrom": {"mean": 2.155, "standard_error": 0.001, "cells": 6}, "formation_energy_ev_per_atom": {"mean": 0.026, "standard_error": 0.002, "cells": 6}, "reuss_lower_bound_on_youngs_modulus_gpa": 7.187, "neighbours": {"As": {"S": {"number": 3.0, "median_distance_angstrom": 2.287}}, "S": {"As": {"number": 0.571, "median_distance_angstrom": 2.287}, "S": {"number": 1.429, "median_distance_angstrom": 2.05}}}, "spectrum": {"note": "Near and below the gap it includes the defect states that so fast a quench leaves.", "photon_energy_ev": [1.4, 1.9, 2.4, 2.9, 3.4, 3.9, 4.4, 4.9, 5.4], "epsilon_2": [0.0, 0.0, 0.019, 0.553, 2.589, 4.241, 5.264, 5.917, 5.952]}, "notes_on_the_results": {"remarks": ["Cell 3 gave no response to a field. The electrons didn't reach self-consistency.", "HSE06's highest filled and lowest empty levels at Γ, which may be a defect's, lie 2.77, 2.40, 2.57, 2.76 eV apart in the cells. It puts the six levels on each side of the gap 0.73 eV further apart, on average, than r²SCAN does.", "The cells' own indices are 2.131, 2.198, 2.205, 2.157, and those cells' mean density is 2.378 g/cm³."]}, "run_times": ["melt and quench on a learned NEP in LAMMPS, and an anneal on PET-MAD-S 1.6, 6 runs (100 atoms): 1,022 to 1,259 s each on 4 vCPUs (AMD EPYC).", "r²SCAN+rVV10 relaxation in VASP, 6 runs (100 atoms): 494 to 1,982 s each on 16 vCPUs (AMD EPYC, Intel Xeon).", "r²SCAN response to a field in VASP, 3 runs (100 atoms): 976 to 1,517 s each on 16 vCPUs (Intel Xeon).", "r²SCAN+rVV10 force constants in VASP, 3 runs (100 atoms): 447 to 1,111 s each on 16 vCPUs (AMD EPYC, Intel Xeon).", "r²SCAN+rVV10 elastic constants in VASP, 6 runs (100 atoms): 842 to 1,255 s each on 16 vCPUs (AMD EPYC, Intel Xeon).", "HSE06 levels in VASP, 4 runs (100 atoms): 132 to 200 s each on 16 vCPUs (AMD EPYC, Intel Xeon).", "r²SCAN optical spectrum in VASP, 4 runs (100 atoms): 336 to 637 s each on 16 vCPUs (AMD EPYC, Intel Xeon).", "r²SCAN response to a field in VASP, with no result: 2,936 s on 16 vCPUs (Intel Xeon)."]}